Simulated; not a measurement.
{"formula": "Bi2HgO4", "space_group": "C2/m", "property": "relaxed structure and formation energy", "method": {"name": "r²SCAN+rVV10", "program": "dft", "known_error": "On layered crystals in our tests, it missed measured formation enthalpies by 0.08 eV per atom and volumes by 1.9% on average. Its competing phases and elements may have used any of our builds. Put on one zero, their energies agreed within 0.13 meV per atom in nine of ten, but about one magnetic run in fifty ended in another state."}, "notes": ["A learned potential took the relaxation's first steps, and DFT finished it. No distortion of lower symmetry was looked for, except any that an order of spins or orbitals brings, so the crystal may be unstable against one.", "The values with spin–orbit coupling rest on a further run, with no atom moved. All the others leave it out. In our tests on four compounds of Pb, formation energies lay 0.12 eV per atom below measured enthalpies on average without the coupling, and 0.03 below with it.", "The hull is built from a list of measured and predicted phases of these elements, in the same method. Most of those were relaxed by a learned potential and then loosely by DFT, which in a few left the potential's cell as it was.", "Without spin–orbit coupling, which lowers free atoms of Tl, Pb, Bi and Po, the cohesive energy is too high.", "A label such as Bi1 counts that element's sites, in the structure's order.", "The formation energy is relative to rhombohedral Bi, solid Hg and O₂ molecules.", "Our list of phases has no other structure of this formula, so none was compared.", "Without spin–orbit coupling, a wide gap in r²SCAN+rVV10 of an oxide of Bi is typically within about 10% of the measured edge of absorption.", "With spin–orbit coupling a gap in r²SCAN+rVV10 is usually too narrow, so it needn't be nearer the real one than the gap without."], "values": {"formation_energy_eV_per_atom": -1.077, "energy_above_hull_meV_per_atom": 12, "cohesive_energy_eV_per_atom": 3.54, "band_gap_eV": 2.32, "gap_is_direct": false, "least_direct_gap_eV": 2.69, "density_g_per_cm3": 9.88, "volume_Å3_per_atom": 16.39, "magnetic_order": "none", "formation_energy_with_spin_orbit_eV_per_atom": -0.955, "band_gap_with_spin_orbit_eV": 2.12, "least_direct_gap_with_spin_orbit_eV": 2.53, "dimensions_of_bonding": 2, "is_polar": false, "nearest_neighbours_Å": {"Hg–O": 2.0, "Bi–O": 2.14}, "neighbours": {"Bi1": "6 O (5 at 2.18 to 2.38 and 1 at 2.75 Å)", "Bi2": "7 O (5 at 2.14 to 2.37 and 2 at 3.02 Å)", "Hg1 and Hg2": "2 O at 2.00 to 2.03 Å (180° apart) [4 more O at 2.90 to 2.94 Å]", "O1": "1 Hg at 2.03 Å and 3 Bi (2 at 2.36 and 1 at 2.75 Å)", "O2": "1 Hg at 2.00 Å and 4 Bi (2 at 2.38 and 2 at 3.02 Å)", "O3 and O4": "3 Bi at 2.14 to 2.37 Å"}, "shortest_distances_of_other_pairs_Å": {"Bi–Bi": 3.49, "Hg–Hg": 3.49, "Bi–Hg": 3.64}, "lowest_mixture_of_other_formulas": [{"formula": "Bi2O3", "space_group": "P2_1/c", "share_of_atoms": 0.714, "formation_energy_eV_per_atom": -1.346, "structure_is_from": "the Materials Project"}, {"formula": "HgO", "space_group": "Pnma", "share_of_atoms": 0.286, "formation_energy_eV_per_atom": -0.448, "structure_is_from": "the Materials Project"}], "energy_above_that_mixture_meV_per_atom": 12}, "structure": {"cell": {"a": 12.723, "b": 3.491, "c": 11.885, "beta": 119.63}, "sites": [["Bi", "4i", 0.2104, 0, 0.3553], ["Bi", "4i", 0.3458, 0, 0.1453], ["Hg", "2a", 0, 0, 0], ["Hg", "2c", 0, 0, 0.5], ["O", "4i", 0.0252, 0, 0.8443], ["O", "4i", 0.1665, 0, 0.654], ["O", "4i", 0.2979, 0, 0.9454], ["O", "4i", 0.3474, 0, 0.5593]], "relaxed_in": "r²SCAN+rVV10", "before_relaxation": {"source": "a calculated one, made by putting other elements into a structure from the Materials Project or the Crystallography Open Database and relaxing it with the learned potential PET-OMat", "space_group": "C2/m", "cell": {"a": 12.837, "b": 3.571, "c": 12.423, "beta": 119.59}, "sites": [["Bi", "4i", 0.2136, 0, 0.3615], ["Bi", "4i", 0.346, 0, 0.1396], ["Hg", "2a", 0, 0, 0], ["Hg", "2c", 0, 0, 0.5], ["O", "4i", 0.0237, 0, 0.8472], ["O", "4i", 0.167, 0, 0.6529], ["O", "4i", 0.2961, 0, 0.9452], ["O", "4i", 0.3486, 0, 0.5598]]}}, "notes_on_the_results": {"notes": ["Through its 6 O, Bi1 shares edges with 5 Bi, and corners with 4 Bi (Bi–O–Bi 119 to 139°). Through its 7 O, Bi2 shares faces with 2 Bi, edges with 3 Bi, and corners with 4 Bi. That count leaves out Hg.", "The strongest bonds, judged by their lengths, form layers, and the shortest contact between those is Bi–O at 2.75 Å.", "No moments survive from a start with parallel spins.", "The band gap is indirect, from the zone-boundary point k = (0.5, 0.5, 0) to a point near k = (0.78, 0, −0.06). The least direct gap lies at a point near k = (0.8, 0, −0.07). Here k is in the reciprocal axes of the conventional cell."]}, "run_times": {"relaxation_and_ground_state": ["The learned potential PET-MAD, first guess at the structure, which DFT may not use (14 atoms): 7 s on 4 vCPUs (AMD EPYC).", "r²SCAN+rVV10 single point, 2 runs (14 atoms): 9 s (36 k-points) and 10 s (48 k-points, spin-polarised) on 4 vCPUs.", "r²SCAN+rVV10 relaxation, 2 runs (14 atoms): 33 s (225 k-points, 2 steps) and 41 s (48 k-points, 8 steps) on 4 vCPUs (Intel Xeon).", "r²SCAN+rVV10 single point with band energies, 3 runs (14 atoms, 48 k-points): from 15 s (bands at 35 k-points) to 36 s (bands at 100 k-points) on 4 vCPUs (Intel Xeon 6975P-C), summing to 78 s.", "r²SCAN+rVV10+SOC single point with band energies (14 atoms, 36 k-points, bands at 13 k-points): 59 s on 4 vCPUs (Intel Xeon Platinum 8259CL).", "r²SCAN+rVV10+SOC single point with band energies (14 atoms, 36 k-points, with a search for the band edges over many further k-points): 3 s on one H100 GPU.", "Together these used 16 vCPU-minutes and 3 s of an H100."]}}